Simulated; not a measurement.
{"formula": "TaSbF10", "space_group": "P-1", "property": "Seebeck coefficient against doping and temperature", "of": {"carriers": "electrons"}, "method": {"name": "Boltzmann equation at a constant relaxation time, on HSE06's bands with spin–orbit coupling, as our own script fitted them to its levels and r²SCAN's", "program": "The DFT code and BoltzTraP2 26.3.1", "known_error": "In our only tests with gaps over 1 eV in r²SCAN, on three oxides and TiCoSb, whose gaps reach 2.2 eV, it fell short of all 14 measured coefficients, typically by a third. Our checks add no k-points between the lines that a note describes, so a value can occasionally be off by several times what they show, above all where many bands cross near an edge, as in a supercell."}, "notes": ["Each mass is that of one parabolic band with as many electrons and the same conductivity or Seebeck coefficient.", "The values without an axis are for grains of all orientations side by side. In so low a symmetry the axes are the conductivity's principal ones, which are found anew at each doping and temperature.", "While one sign of carrier conducts, the coefficient depends on how the relaxation time changes with energy, and not on its length. The second set of values has scattering in proportion to the density of states, which in doped crystals missed measurements by more, nearly always falling short, and sometimes had the wrong sign.", "The highest power factor is sought among the dopings of 10¹⁷ to 10²¹ per cm³ that give the coefficient the carriers' own sign, and leave the Fermi level within 0.5 eV of the gap.", "Doping only moves the Fermi level in the static crystal's bands, which is crude at 10²¹ per cm³. Phonon drag and polarons are left out, and whether the crystal can be so doped or so heated isn't calculated.", "The remaining notes are on the crystal's structure and ground state.", "The gap of a halide in r²SCAN+rVV10 is typically 25 to 35% too narrow, by our tests."], "caution": "The crystal's structure or ground state is in some doubt; see the notes after the results.", "values": {"net_doping_per_cm3": [1e+18, 1e+19, 1e+20, 1e+21], "seebeck_coefficient_microvolt_per_K": {"300 K": [-523, -327, -147, -28], "600 K": [-612, -414, -222, -60], "900 K": [-662, -464, -268, -91]}, "seebeck_coefficient_with_scattering_by_density_of_states_microvolt_per_K": {"300 K": [-470, -275, -100, 12], "600 K": [-554, -356, -165, -2], "900 K": [-604, -406, -210, -29]}, "seebeck_coefficient_by_axis_microvolt_per_K": {"best conducting": {"300 K": [-525, -329, -150, -43], "600 K": [-622, -425, -234, -84], "900 K": [-681, -483, -288, -118]}, "second": {"300 K": [-523, -327, -147, -20], "600 K": [-607, -409, -216, -39], "900 K": [-649, -451, -254, -63]}, "third": {"300 K": [-520, -324, -144, -8], "600 K": [-602, -404, -210, -32], "900 K": [-643, -445, -248, -58]}}, "conductivity_over_relaxation_time_1e18_per_ohm_m_s": {"300 K": [0.021, 0.21, 2.0, 12], "600 K": [0.017, 0.17, 1.6, 10], "900 K": [0.013, 0.13, 1.2, 8.4]}, "conductivity_over_relaxation_time_by_axis_1e18_per_ohm_m_s": {"best conducting": {"300 K": [0.025, 0.25, 2.4, 17], "600 K": [0.021, 0.21, 2.1, 15], "900 K": [0.018, 0.17, 1.7, 13]}, "second": {"300 K": [0.021, 0.21, 2.0, 12], "600 K": [0.017, 0.17, 1.6, 9.2], "900 K": [0.012, 0.12, 1.2, 7.1]}, "third": {"300 K": [0.017, 0.17, 1.5, 7.7], "600 K": [0.013, 0.13, 1.2, 6.4], "900 K": [0.0094, 0.093, 0.88, 5.0]}}, "fermi_level_above_the_conduction_band_bottom_eV": {"300 K": [-0.09, -0.03, 0.05, 0.22], "600 K": [-0.25, -0.13, 0.0, 0.2], "900 K": [-0.43, -0.25, -0.07, 0.17]}, "conductivity_mass_in_electron_masses": {"300 K": [1.4, 1.4, 1.4, 2.3], "600 K": [1.6, 1.6, 1.7, 2.8], "900 K": [2.2, 2.2, 2.3, 3.4]}, "seebeck_mass_in_electron_masses": {"300 K": [1.3, 1.3, 1.3, 0.94], "600 K": [1.3, 1.3, 1.2, 1.0], "900 K": [1.2, 1.2, 1.2, 1.1]}, "highest_power_factor_over_relaxation_time_1e10_W_per_m_K2_s": {"300 K": 4.2, "600 K": 8.7, "900 K": 11}, "doping_at_that_power_factor_per_cm3": {"300 K": 1e+20, "600 K": 2e+20, "900 K": 3e+20}, "seebeck_coefficient_at_that_power_factor_microvolt_per_K": {"300 K": -140, "600 K": -168, "900 K": -181}, "gap_of_these_bands_eV": 7.43}, "structure": {"cell": {"a": 5.563, "b": 7.283, "c": 9.018, "alpha": 86.27, "beta": 72.08, "gamma": 79.37}, "sites": [["Ta", "2i", 0.1703, 0.3708, 0.2168], ["Sb", "2i", 0.4792, 0.2258, 0.6756], ["F", "2i", 0.0158, 0.7821, 0.8334], ["F", "2i", 0.0785, 0.3318, 0.4304], ["F", "2i", 0.2181, 0.5311, 0.0445], ["F", "2i", 0.1726, 0.4281, 0.7135], ["F", "2i", 0.2182, 0.9443, 0.3483], ["F", "2i", 0.283, 0.0619, 0.6421], ["F", "2i", 0.3485, 0.5751, 0.2842], ["F", "2i", 0.3743, 0.1916, 0.8914], ["F", "2i", 0.4326, 0.6917, 0.5305], ["F", "2i", 0.4838, 0.2207, 0.166]], "relaxed_in": "r²SCAN+rVV10", "starting_structure": "a guess, made by putting other elements into another crystal's structure, and relaxing or resizing it with learned potentials"}, "ground_state": {"method": "r²SCAN+rVV10", "program": "dft", "energy_above_hull_meV_per_atom": 2, "magnetic_order": "none"}, "notes_on_the_results": {"notes": ["The bands are r²SCAN's, corrected by a fit to HSE06's own levels at 37 k-points. Near the edges the fit misses a point that is left out of it by about 4 meV, on average.", "The bands have a gap of 7.43 eV, against a gap of 5.94 eV in r²SCAN with spin–orbit coupling.", "Within 0.3 eV of their bottom, the conduction bands have minima at Γ (one valley).", "The sums count the calculated bands' states within 1.2 eV of the band edges, with BoltzTraP2's limit on the Fermi function's argument (fd._FD_XMAX) set to 60. For the second set, our script finds the mean squared velocity at each energy in bins of 0.005 meV, on up to eight randomly shifted k-meshes.", "BoltzTraP2 interpolated the bands from 738 k-points that symmetry leaves distinct, and misses further points near the edges by about 1 meV. The crystal's lattice planes lie up to 8.6 Å apart, so each k-point near a band edge was put on a line of 16 across the zone, at right angles to those planes. As a check, the sums were repeated with lines of half as many, and with a Fourier series that is smoother from one line to the next, each time with other random shifts. That changes the given tables of Seebeck coefficients and conductivities by 1% or less, with a coefficient's size taken as at least 86 μV/K and at most 500.", "The remaining notes are on the crystal's structure and ground state.", "The crystal's relaxation moved far from the starting structure."]}, "run_times": {"this_property": ["r²SCAN single point (24 atoms, 32 k-points): 22 s on 4 vCPUs (AMD EPYC).", "r²SCAN single point (24 atoms, 120 k-points): 14 s on 16 vCPUs (AMD EPYC).", "r²SCAN single point with band energies, 2 runs (24 atoms, 32 k-points): 9 s (bands at 14 k-points) and 21 s (bands at 130 k-points) on 16 vCPUs (AMD EPYC).", "r²SCAN+SOC single point with band energies, 3 runs (24 atoms, 32 k-points): from 10 s (bands at 7 k-points) to 3.2 min (bands at 64 k-points) on 16 vCPUs, summing to 4.7 min.", "Gaussian-process model of a hybrid's correction to the bands, 3 runs: 1 to 2 s each on 4 vCPUs (AMD EPYC), summing to 5 s.", "HSE06+SOC single point with band energies, 3 runs (24 atoms, 12 k-points, light settings): from 1.8 min (bands at 9 k-points) to 2.4 min (bands at 12 k-points) on 32 vCPUs (Intel Xeon), summing to 6.2 min.", "r²SCAN+SOC single point with band energies, 9 runs (24 atoms, 32 k-points): from 60 s to 2.1 min (both of those: bands at 72 k-points) on 16 vCPUs (Intel Xeon), summing to 13 min.", "BoltzTraP2, band interpolation and Boltzmann transport, 3 runs (24 atoms, 33 bands): from 65 s (370 irreducible k-points) to 67 s (738 irreducible k-points) on 4 vCPUs (AMD EPYC), summing to 3.3 min.", "BoltzTraP2, band interpolation and search for valleys (24 atoms, 33 bands, 94 irreducible k-points): 3 s on 4 vCPUs (AMD EPYC).", "Together these used 8.4 vCPU-hours."]}}